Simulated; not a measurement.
{"formula": "EuPd2Si2", "space_group": "I4/mmm", "property": "relaxed structure and formation energy", "method": {"name": "r²SCAN", "program": "dft", "known_error": "On alloys and other crystals with few anions or none in our tests, it missed measured formation enthalpies by 0.05 eV per atom and volumes by 1.5% on average. Its competing phases and elements may have used one too. Put on one zero, their energies agreed within 0.13 meV per atom in nine of ten, but about one magnetic run in fifty ended in another state."}, "notes": ["A learned potential took the relaxation's first steps, and DFT finished it. No distortion of lower symmetry was looked for, except any that an order of spins or orbitals brings, so the crystal may be unstable against one.", "The hull is built from a list of measured and predicted phases of these elements, in the same method. Most of those were relaxed by a learned potential and then loosely by DFT, which in a few left the potential's cell as it was.", "In our tests the cohesive energies of 22 transition metals missed by 0.4 eV per atom on average, and a compound carries its elements' errors in proportion.", "The states at the Fermi level are averaged over about 0.1 eV.", "r²SCAN puts Eu's filled 4f levels too high, which narrows the gap of a compound of divalent Eu or closes it, and its volume can be 5% too small. It also binds trivalent Eu too weakly, by about 0.6 eV for each Eu atom beyond its usual error, in our test against measurement.", "r²SCAN can choose the wrong magnetic order in a metal."], "caution": "Some of these results are doubtful; see the notes after them.", "structure": {"cell": {"a": 4.231, "c": 9.941}, "sites": [["Eu", "2a", 0, 0, 0], ["Pd", "4d", 0, 0.5, 0.25], ["Si", "4e", 0, 0, 0.3781]], "relaxed_in": "r²SCAN", "before_relaxation": {"source": "a calculated one from the Materials Project", "space_group": "I4/mmm", "cell": {"a": 4.237, "c": 9.953}, "sites": [["Eu", "2a", 0, 0, 0], ["Pd", "4d", 0, 0.5, 0.25], ["Si", "4e", 0, 0, 0.3785]]}}, "values": {"formation_energy_eV_per_atom": -0.851, "energy_above_hull_meV_per_atom": 0, "cohesive_energy_eV_per_atom": 4.79, "band_gap_eV": 0.0, "states_at_fermi_level_per_eV_per_atom": 0.76, "unenhanced_sommerfeld_coefficient_mJ_per_K2_per_mol_of_atoms": 1.8, "density_g_per_cm3": 7.86, "volume_Å3_per_atom": 17.79, "magnetic_order": "antiferromagnetic", "kind_of_order_is_decided_in_this_method": true, "net_moment_μB_per_formula_unit": 0.0, "dimensions_of_bonding": 3, "is_polar": false, "nearest_neighbours_Å": {"Si–Si": 2.42, "Pd–Si": 2.47, "Eu–Si": 3.23}, "neighbours": {"Eu": "8 Si at 3.23 Å and 8 Pd at 3.26 Å [2 more Si at 3.76 Å]", "Pd": "4 Si at 2.47 Å, 4 Pd at 2.99 Å and 4 Eu at 3.26 Å", "Si": "1 Si at 2.42 Å, 4 Pd at 2.47 Å and 4 Eu at 3.23 Å [1 more Eu at 3.76 Å]"}, "lowest_mixture_of_other_formulas": [{"formula": "Eu2Pd3Si3", "space_group": "Pmmn", "share_of_atoms": 0.533, "formation_energy_eV_per_atom": -0.85, "structure_is_by_analogy": true}, {"formula": "EuPd6Si4", "space_group": "P-6m2", "share_of_atoms": 0.244, "formation_energy_eV_per_atom": -0.753, "structure_is_by_analogy": true}, {"formula": "Eu2Pd3Si5", "space_group": "Ibam", "share_of_atoms": 0.222, "formation_energy_eV_per_atom": -0.757, "structure_is_by_analogy": true}], "energy_above_that_mixture_meV_per_atom": -45}, "measured": ["Measurements find no magnetic order, below a valence crossover near 160 K, down to 2 K, by magnetic susceptibility, on a single crystal (Wolf et al., arXiv:2210.12227, 2022).", "The measured valence of the f ion is about 2.80, below 150 K (quoted by Utsumi et al., arXiv:1712.04822, 2017).", "The measured highest Raman-active phonon that isn't an LO mode is 339 cm⁻¹, above the europium's valence crossover at 120 K, at 300 K, by Raman scattering, on a single crystal (Ye et al., arXiv:2211.04229, 2022)."], "notes_on_the_results": {"notes": ["The formation energy is relative to distorted bcc Eu (antiferromagnetic in r²SCAN), fcc Pd (ferromagnetic in r²SCAN, unlike the real metal; the moments lower it by about 10 meV per atom) and diamond Si.", "Learned potentials relaxed some other structures of this formula and put them higher, and DFT didn't calculate them, so one may still be lower. The nearest is in space group P4/nmm, and is estimated to lie about 30 meV per atom higher.", "The relaxed crystal is itself among the listed phases, one from the Materials Project, and the Materials Project or the COD lists a sample in its space group."]}, "run_times": {"relaxation_and_ground_state": ["r²SCAN single point, 7 runs (spin-polarised): from 7 s (5 atoms, 128 k-points) to 25 s (10 atoms, 256 k-points, light settings) on 4 vCPUs (AMD EPYC), summing to 1.8 min.", "r²SCAN single point, 2 runs (10 atoms, spin-polarised): 10 s (256 k-points, light settings) and 16 s (576 k-points) on 16 vCPUs (AMD EPYC).", "r²SCAN relaxation, 2 runs (spin-polarised): 8 s (5 atoms, 512 k-points, 4 steps) and 26 s (10 atoms, 576 k-points, 5 steps) on 16 vCPUs (AMD EPYC).", "r²SCAN single point with band energies (10 atoms, 576 k-points, bands at 231 k-points, spin-polarised): 36 s on 16 vCPUs (AMD EPYC).", "Together these used 33 vCPU-minutes."]}}